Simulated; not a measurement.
{"formula": "LiBaHgF6", "space_group": "P312", "property": "electric field gradients and quadrupole couplings", "method": {"name": "r²SCAN", "program": "dft", "known_error": "These runs use the DFT code's usual PAW data, as the ground state did."}, "notes": ["The gradients are for atoms at rest. Vzz is the tensor's principal value of largest size. A coupling is the size of eQVzz/h, for the isotope's tabulated quadrupole moment Q (Stone, IAEA, INDC(NDS)-0833, 2021).", "Spin–orbit coupling is left out, which can move the gradients at and beside Hg. In our tests it moved some heavy elements' by next to nothing, and Bi's in Bi₂Se₃ by over half.", "We haven't compared a gradient at Hg with measurement, so the known error doesn't cover it.", "The gradients are those of the magnetic state, whose order, uneven filling of the orbitals or slight distortion can give a site a gradient or an asymmetry that the structure's symmetry forbids. Where it makes a site's atoms differ, the largest is given. An NQR line leaves out the hyperfine field of that order, which would split it.", "The remaining notes are on the crystal's structure and ground state.", "Without a U, r²SCAN can turn an insulating oxide or halide with moments into a metal.", "r²SCAN can give a metal moments that are too large, or that the real one lacks, and can choose the wrong order."], "caution": "Some of these results are doubtful; see the notes after them.", "structure": {"cell": {"a": 5.489, "c": 5.642}, "sites": [["Li", "1a", 0, 0, 0], ["Ba", "1d", "1/3", "2/3", 0.5], ["Hg", "1e", "2/3", "1/3", 0], ["F", "6l", 0.3137, 0.0305, 0.7874]], "relaxed_in": "r²SCAN", "starting_structure": "a calculated one from the Alexandria database"}, "values": {"sites": {"Li": {"Vzz_1e21_V_per_m2": -0.05, "asymmetry": 0.0, "isotope": "7Li", "quadrupole_coupling_size_MHz": 0.047, "highest_NQR_line_MHz": 0.023}, "Ba": {"Vzz_1e21_V_per_m2": -5.41, "asymmetry": 0.0, "isotope": "137Ba", "quadrupole_coupling_size_MHz": 30.9, "highest_NQR_line_MHz": 15.4}, "Hg": {"Vzz_1e21_V_per_m2": 3.3, "asymmetry": 0.0, "Vzz_axis": "along c", "isotope": "201Hg", "quadrupole_coupling_size_MHz": 30.9, "highest_NQR_line_MHz": 15.5}, "F": {"Vzz_1e21_V_per_m2": 12.3, "asymmetry": 0.14}}}, "ground_state": {"method": "r²SCAN", "program": "dft", "energy_above_hull_meV_per_atom": 76, "magnetic_order": "ferromagnetic", "kind_of_order_is_decided_in_this_method": false}, "notes_on_the_results": {"notes": ["At Li, Ba and F, a coarser mesh of k-points may change the gradient by up to a quarter, or by 0.04 × 10²¹ V/m² where it is small.", "The remaining notes are on the crystal's structure and ground state.", "The magnetic order is undecided, since the lowest states are too close to rank with confidence.", "The Hg ions lie on a symmetry axis and, by a rough count from the net moment, may have their d level partly filled. Uniform strains that split it led to no clearly lower state, but no run started from a Jahn–Teller distortion that alternates from ion to ion. So r²SCAN could have missed a gap that needs such a distortion, or an order of the orbitals or charges."]}, "run_times": {"this_property": ["r²SCAN single point with electric field gradients (9 atoms, 15×15×15 k-mesh, spin-polarised): 48 s on 16 vCPUs (Intel Xeon).", "r²SCAN single point with electric field gradients on a coarser k-mesh as a check (9 atoms, 1,584 k-points, spin-polarised): 78 s on 4 vCPUs (Intel Xeon).", "Together these used 18 vCPU-minutes."]}}